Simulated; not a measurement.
{"formula": "Y2Pd2Ag", "space_group": "P4/mbm", "property": "electric field gradients and quadrupole couplings", "method": {"name": "r²SCAN", "program": "our DFT code", "known_error": "In our tests on 74 crystals, 83 quadrupole couplings of various elements lay typically 10% from the measured ones, and within 25% four times in five, though small ones can be far off."}, "notes": ["The gradients are for atoms at rest. Vzz is the tensor's principal value of largest size. A coupling is the size of eQVzz/h, for the isotope's tabulated quadrupole moment Q (Stone, IAEA, INDC(NDS)-0833, 2021).", "The gradient at Pd is what is left of large parts that cancel. In our repeats of gradients over 0.3 × 10²¹ V/m² that passed our other checks, our DFT code's and VASP's sizes differed by over a quarter at 3 of 36 sites of Pd and 12 of 55 of Pt."], "caution": "Some of these results are doubtful; see the notes after them.", "structure": {"cell": {"a": 7.62, "c": 3.691}, "sites": [["Y", "4g", 0.1714, 0.6714, 0], ["Pd", "4h", 0.3697, 0.8697, 0.5], ["Ag", "2b", 0, 0, 0.5]], "relaxed_in": "r²SCAN", "starting_structure": "a calculated one from the Open Quantum Materials Database"}, "values": {"sites": {"Y": {"Vzz_1e21_V_per_m2": 4.2, "asymmetry": 0.14}, "Pd": {"Vzz_1e21_V_per_m2": 8.83, "asymmetry": 0.49, "Vzz_axis": "along c", "isotope": "105Pd", "quadrupole_coupling_size_MHz": 141, "highest_NQR_line_MHz": 40.5}, "Ag": {"Vzz_1e21_V_per_m2": 9.92, "asymmetry": 0.0}}}, "ground_state": {"method": "r²SCAN", "program": "our DFT code", "energy_above_hull_meV_per_atom": 3, "magnetic_order": "none"}, "notes_on_the_results": {"notes": ["By Löwdin's projections, Pd's d orbitals hold 9.36 electrons, and dxy + dx²−y² − (dxz + dyz)/2 − dz² is +0.02, with z along the axis of Vzz. These counts move charge from anions to cations, so they compare only between sites with like neighbours, and to about 0.03 electron. A positive imbalance makes Vzz more positive, but uneven p orbitals, which aren't counted, often outweigh it.", "At Y and Ag, a coarser mesh of k-points may change the gradient by up to a quarter, or by 0.04 × 10²¹ V/m² where it is small."]}, "run_times": {"this_property": ["Our DFT code, r²SCAN single point with electric field gradients, 2 runs (10 atoms): 9 s (882 k-points) and 23 s (1,944 k-points) on 16 vCPUs (AMD EPYC).", "Our DFT code, r²SCAN single point (10 atoms, 400 k-points): 29 s on 4 vCPUs (AMD EPYC).", "Together these used 10 vCPU-minutes."]}}